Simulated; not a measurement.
{"formula": "K2Ti4O9", "space_group": "C2/m", "property": "orbital make-up of the electronic states", "method": {"name": "r²SCAN, with Löwdin's projections of the states", "program": "our DFT code", "known_error": "In our tests on 61 crystals, our DFT code and VASP agreed within 0.05 eV on a centre and 1 point on a share nine times in ten, but another choice of orbitals often changes a share by 10 to 60% of itself, and typically moves a centre by 0.1 eV, or by 0.3 for an early metal's d and 0.7 for a metal's p."}, "notes": ["Our DFT code projects the states on free atoms' orbitals, made orthogonal by Löwdin's method, and our own script averages over energy, so counts and shares are approximate.", "A shell's centre is the mean energy of the middle 80% of its filled states, over all its element's atoms, and its marks are the means around their 10% and 90% points. Its count includes its share of the bonds, so a formally empty shell has one too.", "What a shell has below the lowest energy that is counted, as in the 2s bands of N, O and F, is left out, so its count can be short.", "Energies are from the valence-band top, and states are counted down to −12 eV, or −17 for K 3p. A shell may have gaps between its marks, so its centre is a mean and needn't be a level. Weight in a distant band can pull a mark far out, and the centre too.", "The shares of the highest filled and the lowest empty state are means over any states that are degenerate with them. Those within 0.3 eV can differ, since a flatter band nearby can outweigh that state.", "The rest of the states lies in shells that aren't named, such as most elements' outer s, or in no orbital, as between the atoms. Most metals' empty p shells aren't projected on, so their neighbours' counts and shares take in part of that weight.", "The remaining notes are on the crystal's structure and ground state.", "In a wide-gap oxide of Ti, V, Nb, Ta, Mo or W, the gap in r²SCAN is typically 0 to 15% below the measured edge of absorption, by our tests."], "values": {"filled_shells": {"K 3p": {"electrons_per_atom": 6.0, "centre_eV": -11.38, "lower_mark_eV": -11.6, "upper_mark_eV": -11.2}, "Ti 3d": {"electrons_per_atom": 2.0, "centre_eV": -2.65, "lower_mark_eV": -4.1, "upper_mark_eV": -0.9}, "O 2p": {"electrons_per_atom": 4.9, "centre_eV": -1.88, "lower_mark_eV": -3.9, "upper_mark_eV": -0.4}}, "shares_within_0.3_eV_of_the_valence_band_top_percent": {"O 2p": 93, "Ti 3d": 5, "the rest": 2}, "shares_within_0.3_eV_of_the_conduction_band_bottom_percent": {"Ti 3d": 91, "O 2p": 7, "the rest": 2}, "shares_of_the_highest_filled_state_percent": {"O 2p": 93, "Ti 3d": 6, "the rest": 1}, "shares_of_the_lowest_empty_state_percent": {"Ti 3d": 97, "O 2p": 2}}, "structure": {"cell": {"a": 18.35, "b": 3.772, "c": 12.035, "beta": 106.77}, "sites": [["K", "4i", 0.0227, 0, 0.329], ["K", "4i", 0.0834, 0, 0.0826], ["Ti", "4i", 0.2537, 0, 0.834], ["Ti", "4i", 0.2971, 0, 0.6042], ["Ti", "4i", 0.3395, 0, 0.3767], ["Ti", "4i", 0.3788, 0, 0.1389], ["O", "4i", 0.1499, 0, 0.8562], ["O", "4i", 0.1913, 0, 0.6407], ["O", "4i", 0.23, 0, 0.4215], ["O", "4i", 0.2681, 0, 0.2007], ["O", "4i", 0.3175, 0, 0.9734], ["O", "4i", 0.3384, 0, 0.7579], ["O", "4i", 0.3783, 0, 0.5395], ["O", "4i", 0.417, 0, 0.318], ["O", "4i", 0.4678, 0, 0.12]], "relaxed_in": "r²SCAN", "starting_structure": "a calculated one from the Materials Project"}, "ground_state": {"method": "r²SCAN", "program": "our DFT code", "energy_above_hull_meV_per_atom": 0, "magnetic_order": "none"}, "notes_on_the_results": {"notes": ["The highest energy at which K 3p holds most of the states is −11.09 eV, and the next band begins 6.30 eV above that."]}, "run_times": {"this_property": ["Our DFT code, r²SCAN single point with density of states (30 atoms, 147 k-points, 1,125-point k-mesh for the density of states): 2.3 min on 16 vCPUs (AMD EPYC)."]}}